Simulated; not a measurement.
{"formula": "Sc6MgCo2", "space_group": "Immm", "property": "Bader charges", "method": {"name": "r²SCAN, with Bader's analysis of the density", "program": "our DFT code", "known_error": "In our tests on over 100 crystals, our DFT code's and VASP's mean charges of an element differed by 0.01 e in the median, and by about 0.3 e at most, in perchlorates, where our DFT code's match a calculation with all the electrons."}, "notes": ["Sites are numbered by element in the order of the structure's list, and are given only where an element's atoms differ by 0.05 e or more.", "A Bader charge is not an oxidation state: in a salt it's usually smaller, and in an alloy it also counts how the atoms share the space.", "Our own script averages the atoms' charges, and gives any maximum of the density on a bond between two like atoms of a non-metal or metalloid to those atoms.", "Electrons between the atoms, as in an electride, count as an atom's unless the density has a maximum there.", "The remaining notes are on the crystal's structure and ground state.", "r²SCAN puts the magnetic metals Cr, Fe and Co too low in energy beside many of their compounds, so one that has been made can seem unstable, most of all where that element is among its competing phases."], "caution": "The crystal's structure or ground state is in some doubt; see the notes after the results.", "values": {"mean_charges_e": {"Sc": 1.04, "Mg": -0.94, "Co": -2.65}, "charges_of_unlike_sites_e": {"Sc1": 0.81, "Sc2": 1.18, "Sc3": 1.13, "Mg1": -0.34, "Mg2": -1.53, "Co1": -2.93, "Co2": -2.38}, "mean_basin_volumes_Å3": {"Sc": 16.2, "Mg": 28.5, "Co": 29.4}}, "structure": {"cell": {"a": 8.718, "b": 9.149, "c": 9.239}, "sites": [["Sc", "8l", 0, 0.2144, 0.2354], ["Sc", "8m", 0.3095, 0, 0.3212], ["Sc", "8n", 0.2857, 0.1871, 0], ["Mg", "2a", 0, 0, 0], ["Mg", "2c", 0.5, 0.5, 0], ["Co", "4g", 0, 0.3404, 0], ["Co", "4j", 0.5, 0, 0.1183]], "relaxed_in": "r²SCAN", "starting_structure": "a calculated one from the Alexandria database"}, "ground_state": {"method": "r²SCAN", "program": "our DFT code", "energy_above_hull_meV_per_atom": 76, "magnetic_order": "antiferromagnetic", "kind_of_order_is_decided_in_this_method": false}, "notes_on_the_results": {"notes": ["The remaining notes are on the crystal's structure and ground state.", "The magnetic order is undecided, since the lowest states are too close to rank with confidence. DFT often gives a metal weak moments that the real one lacks, so this one's may not be real."]}, "run_times": {"this_property": ["Our DFT code, r²SCAN single point with Bader charges (36 atoms, 128 k-points, spin-polarised): 6.1 min on 16 vCPUs (AMD EPYC)."]}}